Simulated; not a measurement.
{"formula": "RbMgAsI6", "space_group": "P312", "property": "point defect", "of": {"defect": "interstitial I"}, "method": {"name": "HSE06 supercell at one k-point, with the atoms held where r²SCAN+rVV10 left them after a search in PBEsol, and corrected for its size", "program": "VASP 6.6.1, with our DFT code for the band gap and the permittivities, and pydefect 0.10.1 for the correction"}, "notes": ["Charges from +1 to −1 were calculated, in a supercell of 54 atoms whose images lie 12.9 Å apart. There, at one mean-value k-point, away from Γ, VASP relaxed nine defect structures with PBEsol, and then, with r²SCAN+rVV10, the best at each charge that the defect held. A relaxation stops, often at its first step in the second functional, once it is predicted to gain under 4 meV more in the first or 8 meV in the second, and that gain is counted. One that runs out of steps may have up to 50 meV left. The size correction (after Kumagai and Oba) uses a static permittivity of 5.6 to 13.1 by axis.", "Only its likeliest places were calculated, so a lower one may have been missed. Only the nearest neighbours are listed, so longer bonds may be left out.", "The remaining notes are on the crystal's structure and ground state.", "The gap of a halide in r²SCAN+rVV10 is typically 25 to 35% too narrow, by our tests.", "With spin–orbit coupling a gap in r²SCAN+rVV10 is usually too narrow, so it needn't be nearer the real one than the gap without."], "caution": "Some of these results are doubtful; see the notes after them.", "structure": {"cell": {"a": 7.432, "c": 7.933}, "sites": [["Rb", "1a", 0, 0, 0], ["Mg", "1d", "1/3", "2/3", 0.5], ["As", "1f", "2/3", "1/3", 0.5], ["I", "6l", 0.3695, 0.003, 0.7104]], "relaxed_in": "r²SCAN+rVV10", "starting_structure": "a calculated one from the Alexandria database"}, "values": {"host_band_gap_eV": 3.22, "stable_charges": [1, -1], "further_charges_may_be_stable": true, "transition_levels": [{"charges": "+1/-1", "above_valence_band_eV": 1.69, "below_conduction_band_eV": 1.53}]}, "ground_state": {"method": "r²SCAN+rVV10", "program": "our DFT code", "energy_above_hull_meV_per_atom": 56, "magnetic_order": "none"}, "notes_on_the_results": {"notes": ["VASP then ran HSE06 on three of the defect's structures and on the perfect cell, with the atoms held. Those are the states that were stable in r²SCAN or might become so, and the hybrid hasn't tested any other charge. The valence-band top is the perfect cell's highest level, moved by r²SCAN's step from its k-point to the true top, and the gap of 3.2 eV is HSE06's by our DFT code. These values leave out spin–orbit coupling, which narrows the ground state's gap by 0.27 eV.", "As the Fermi level rises through the gap, the defect's charge goes from +1 to −1. (+1/−1) lies 1.69 eV above the valence-band top and 1.53 eV below the conduction-band bottom. It takes more than one electron at once, but there the charge 0 lies 0.06 eV higher, so near that a negative U isn't shown.", "Counting from the valence-band top, the study from r²SCAN+rVV10's energies, in the same gap, has (+1/0) at 1.64 eV; (0/−1) at 1.68 eV.", "At a charge of −1, it has 6 I at 3.67 to 3.73 Å, 3 Rb at 3.94 to 4.00 Å and 2 Mg at 4.15 Å. At a charge of +1, it has 2 I at 2.95 Å.", "At a charge of +1 at least one starting structure didn't settle, or rearranged the whole cell, and is left out.", "HSE06 often makes so wide a gap too narrow, by a few tenths of an eV or, in the widest, by over 2 eV, so levels may lie further from one edge or both than is given, and one just inside the true gap may be missed."], "on_the_method": {"known_error": "This sort of defect wasn't checked systematically, but donors' levels deeper than 0.1 eV were 0.3 eV from measured ones on average, and anion vacancies' 0.5 eV."}}, "run_times": {"this_property": ["Our DFT code, r²SCAN single point, 2 runs (9 atoms): 11 s (3×3×3 k-mesh) and 23 s (5×5×5 k-mesh) on 4 vCPUs (Intel Xeon).", "Our DFT code, r²SCAN single point with band energies, 4 runs (9 atoms): from 13 s (4×4×4 k-mesh, bands at 4 k-points) to 30 s (3×3×3 k-mesh, bands at 36 k-points) on 4 vCPUs (Intel Xeon), summing to 1.7 min.", "Our DFT code, HSE06 single point with band energies (9 atoms, 3×3×3 k-mesh, bands at 4 k-points): 74 s on 16 vCPUs (Intel Xeon).", "Our DFT code, r²SCAN DFPT Γ-point phonons, permittivity and Born charges with their ground state (9 atoms, 4×4×4 k-mesh, further k-points of its own for the field's response): 75 s on 16 vCPUs (Intel Xeon).", "pydefect, finite-size charge corrections, 11 runs: 2 to 3 s each on 4 vCPUs, summing to 27 s.", "Its runs, timed or not, include those on the perfect crystal, and the semilocal search for the defect's structures."]}}